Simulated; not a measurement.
{"formula": "SnGe2Te3", "space_group": "P-3m1", "property": "a calculation that gave no result", "of": {"calculation": "an absorption spectrum with spin–orbit coupling", "settings": {"gap": "HSE06", "wavelength": 589, "thickness": 500}}, "method": {"name": "an absorption spectrum with spin–orbit coupling, for the crystal as relaxed in r²SCAN+rVV10", "program": "dft"}, "notes": ["The remaining notes are on the crystal's structure and ground state.", "The ground state's two gaps alone don't show whether spin–orbit coupling has inverted the bands."], "caution": "The crystal's structure or ground state is in some doubt; see the notes after the results.", "structure": {"cell": {"a": 4.282, "c": 10.522}, "sites": [["Sn", "1a", 0, 0, 0], ["Ge", "2d", "1/3", "2/3", 0.3409], ["Te", "1b", 0, 0, 0.5], ["Te", "2d", "1/3", "2/3", 0.8185]], "relaxed_in": "r²SCAN+rVV10", "starting_structure": "a calculated one from the Open Quantum Materials Database"}, "ground_state": {"method": "r²SCAN+rVV10", "program": "dft", "energy_above_hull_meV_per_atom": 36, "magnetic_order": "none"}, "notes_on_the_results": {"notes": ["With spin–orbit coupling r²SCAN's bands have no gap, against 0.05 eV without it, and a metal's spectrum with the coupling hasn't been set up here.", "The remaining notes are on the crystal's structure and ground state.", "In r²SCAN+rVV10, a gap as narrow as this crystal's is often half the real one, or less."]}, "run_times": {"this_calculation": ["r²SCAN single point, 2 runs (6 atoms): 5 s (81 k-points) and 8 s (243 k-points) on 4 vCPUs (AMD EPYC).", "r²SCAN single point with band energies, 4 runs (6 atoms, 144 k-points): from 7 s (bands at 11 k-points) to 11 s (bands at 88 k-points) on 4 vCPUs (AMD EPYC), summing to 36 s.", "r²SCAN+SOC single point with band energies (6 atoms, 144 k-points, with a search for the band edges over many further k-points): 11 s on 16 vCPUs (AMD EPYC).", "Together these used 6.2 vCPU-minutes."]}}